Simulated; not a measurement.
{"formula": "CoPd5As", "space_group": "P4/mmm", "property": "optical response and colour of a metal", "method": {"name": "r²SCAN", "program": "dft", "known_error": "In our tests on 21 metals, its reflectance near 633 nm missed the measured one by 4 percentage points in the median, but by 19 to 28 in copper, TiN and AuAl₂, and in an earlier test by 38 in VN."}, "notes": ["The spectrum is that of independent particles, without local fields or spin–orbit coupling. The free electrons' damping isn't calculated, but taken as 0.1 eV. The transitions between bands are smeared by 0.1 eV, and their lifetimes, which would smooth peaks and dips, are left out.", "A reflectance is a flat surface's at normal incidence, and the colour is that of its mirror reflection in daylight. They and ε are means over polarisations. The film is free-standing and has that mean ε, and the sunlight is AM1.5G. The sphere is far smaller than the wavelength, and a value for a range is a mean over photon energy.", "These are the figures of the magnetic order that is given, and can change much with that order. The plasma energy and colour can be far off if the moments are false.", "The lowest plasmon is taken as the first energy at which ε₁ rises through zero with an ε₂ under 2, or under 5 if that zero is sharp.", "The remaining notes are on the crystal's structure and ground state.", "r²SCAN puts the magnetic metals Cr, Fe and Co too low in energy beside many of their compounds, so one that has been made can seem unstable, most of all where that element is among its competing phases.", "r²SCAN can give a metal moments that are too large, or that the real one lacks, and can choose the wrong order."], "values": {"unscreened_plasma_energy_of_free_electrons_eV": 4.66, "polarisation_of_plasmon_and_onset": "none, as they are those of the mean ε", "lowest_plasmon_eV": null, "interband_onset_eV": null, "reflectance_percent": {"450 nm": 60, "550 nm": 61, "633 nm": 60, "650 nm": 60}, "permittivity_at_633_nm": {"ε1": -3.4, "ε2": 25}, "interband_ε2": {"0.5 eV": 34, "0.75 eV": 34, "1 eV": 37, "1.25 eV": 41, "1.5 eV": 32, "2 eV": 25, "3 eV": 13, "5 eV": 4.8}, "plasmonic_quality_−ε1/ε2_at_633_nm": 0.13, "colour_CIELAB": {"L*": 82, "a*": -1, "b*": 1, "C*": 1}, "sunlight_absorbed_by_an_opaque_piece_percent": 38, "daylight_through_a_10_nm_film_percent": 18, "width_of_hyperbolic_range_eV": 0.0, "absorption_of_a_small_sphere_in_water_um2_per_um3": {"400 to 700 nm": 14, "700 to 1350 nm": 4.0}, "mean_interband_ε2_from_800_to_2500_nm": 36}, "structure": {"cell": {"a": 3.939, "c": 6.891}, "sites": [["Co", "1a", 0, 0, 0], ["Pd", "1c", 0.5, 0.5, 0], ["Pd", "4i", 0, 0.5, 0.2782], ["As", "1d", 0.5, 0.5, 0.5]], "relaxed_in": "r²SCAN", "starting_structure": "a calculated one from the Alexandria database"}, "ground_state": {"method": "r²SCAN", "program": "dft", "energy_above_hull_meV_per_atom": 16, "magnetic_order": "ferromagnetic"}, "notes_on_the_results": {"notes": ["The mean ε₁ first rises through zero at 0.79 eV, but with an ε₂ of 38 that is too damped to count as a plasmon. The mean ε has no plasmon up to 24 eV.", "Up to 8 eV, the mean ε₂ of the transitions between bands has a local peak of 41 at 1.2 eV. It is already over 1 at 0.3 eV, the lowest energy that is looked at, so no onset is given.", "At 633 nm, by axis, ε is −5.3 + 25i across c and 0.45 + 26i along c. Depending on the polarisation, it reflects 61% across c and 57% along c, a contrast of 4 points.", "The absorption of a small sphere of it in water has no strong, clear peak between 0.5 and 5 eV, but rises to 99 μm² per μm³ by 5 eV. The sphere's plasmon needs ε₁ near −3.5 and a small ε₂.", "From 6.77 eV to 8 eV, the highest that is looked at, ε₁ is negative for one polarisation and positive for another, and that is the widest of several such stretches. But to count as hyperbolic it has to be larger in size than ε₂ in both, and no such range is 0.05 eV wide. Within that stretch it comes nearest at 7.99 eV, where ε is 0.21 + 3.0i across c and −0.30 + 3.4i along c."]}, "run_times": {"this_property": ["r²SCAN single point with independent-particle optics (7 atoms, 800 k-points, 400-point k-mesh for the optics, 126 bands, k·p interpolation between the k-points, spin-polarised): 2.9 min on 4 vCPUs (AMD EPYC)."]}}